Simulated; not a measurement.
{"formula": "CaP2S6", "space_group": "C2/c", "property": "orbital make-up of the electronic states", "method": {"name": "r²SCAN, with Löwdin's projections of the states", "program": "our DFT code", "known_error": "In our tests on 61 crystals, our DFT code and VASP agreed within 0.05 eV on a centre and 1 point on a share nine times in ten, but another choice of orbitals often changes a share by 10 to 60% of itself, and typically moves a centre by 0.1 eV, or by 0.3 for an early metal's d and 0.7 for a metal's p."}, "notes": ["Our DFT code projects the states on free atoms' orbitals, made orthogonal by Löwdin's method, and our own script averages over energy, so counts and shares are approximate.", "A shell's centre is the mean energy of the middle 80% of its filled states, over all its element's atoms, and its marks are the means around their 10% and 90% points. Its count includes its share of the bonds, so a formally empty shell has one too.", "Energies are from the valence-band top, and states are counted down to −17 eV. A shell may have gaps between its marks, so its centre is a mean and needn't be a level. Weight in a distant band can pull a mark far out, and the centre too.", "The shares of the highest filled and the lowest empty state are means over any states that are degenerate with them. Those within 0.3 eV can differ, since a flatter band nearby can outweigh that state.", "The rest of the states lies in shells that aren't named, such as most elements' outer s, or in no orbital, as between the atoms. Most metals' empty p shells aren't projected on, so their neighbours' counts and shares take in part of that weight.", "The empty d shell of Ca is projected on for the shares, and not for the counts.", "The d shell of Ca is wide enough to take in part of the neighbours' states, so its weight in the filled states can be too high.", "The remaining notes are on the crystal's structure and ground state.", "The gap in r²SCAN is typically 20 to 30% too narrow, by our tests."], "structure": {"cell": {"a": 12.207, "b": 12.173, "c": 5.93, "beta": 103.18}, "sites": [["Ca", "4e", 0, 0.1313, 0.25], ["P", "8f", 0.21, 0.4216, 0.2524], ["S", "8f", 0.1209, 0.0803, 0.6998], ["S", "8f", 0.134, 0.2908, 0.0971], ["S", "8f", 0.1469, 0.434, 0.5568]], "relaxed_in": "r²SCAN", "starting_structure": "a calculated one from the Alexandria database"}, "values": {"filled_shells": {"P 3p": {"electrons_per_atom": 2.8, "centre_eV": null, "lower_mark_eV": null, "upper_mark_eV": -3.5}, "S 3p": {"electrons_per_atom": 4.6, "centre_eV": -2.41, "lower_mark_eV": -6.4, "upper_mark_eV": -0.5}}, "shares_within_0.3_eV_of_the_valence_band_top_percent": {"S 3p": 94, "Ca 3d": 1, "P 3p": 1, "the rest": 3}, "shares_within_0.3_eV_of_the_conduction_band_bottom_percent": {"S 3p": 46, "P 3p": 9, "Ca 3d": 8, "the rest": 36}, "shares_of_the_highest_filled_state_percent": {"S 3p": 95, "Ca 3d": 1, "P 3p": 1, "the rest": 3}, "shares_of_the_lowest_empty_state_percent": {"S 3p": 42, "P 3p": 11, "Ca 3d": 10, "the rest": 37}}, "ground_state": {"method": "r²SCAN", "program": "our DFT code", "energy_above_hull_meV_per_atom": 90, "magnetic_order": "none"}, "notes_on_the_results": {"notes": ["Part of P 3p lies far down, among the s bands, which pull its lower mark down to −13.3 eV, and can pull its centre too, which comes out at −7.59 eV, so neither is given as a value."]}, "run_times": {"this_property": ["Our DFT code, r²SCAN single point with density of states, 2 runs (18 atoms, 45 k-points, 490-point k-mesh for the density of states): 34 s each on 16 vCPUs.", "Of these, the runs added for the analysis of the shells (methods run: r²SCAN) used 9.1 vCPU-minutes.", "Of these, the runs added for the analysis of the band edges (methods run: r²SCAN) used 9.1 vCPU-minutes.", "A calculation may also rest on runs that weren't added for it."]}}